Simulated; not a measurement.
{"material": "amorphous B₀.₇La₀.₃O₁.₅ on 4H-SiC", "family": "amorphous insulators on GaN and silicon carbide", "design": {"channel": "4H-SiC", "host": "B", "guest": "La", "share": 0.3, "nitrogen": 0}, "what": "one cell of amorphous B₀.₇La₀.₃O₁.₅", "formula": "La14B32O69", "method": "Quenched from the melt with the learned potential PET-MAD, which also gave the vibrations, and relaxed with its cell in r²SCAN (our DFT code). The gap with vibrations is from one snapshot, so its difference from the gap at rest is noisy. A gap is at Γ. It passes over one filled level for every 20 anions, and up to as many empty ones that are spread over fewer than ten atoms. The optical permittivity is from r²SCAN in VASP.", "check_against_measurements": {"summary": "Barriers for holes were compared with 18 photoemission values from three groups, mostly of simple oxides on GaN. A change of insulator within one group's values was 0.63 eV off, against 1.03 eV for predicting no change, but among the metal oxides alone it was hardly better than predicting no change. Barriers for electrons failed the same check (1.6 eV off, no better than no change), and oxynitrides, the interface's own dipole and the other properties are unchecked.", "properties": {"barrier for holes": {"bar": "missed, with an error in a change of 0.63 eV, where 0.5 was allowed and predicting no change gives 1.03", "least_change_taken_as_resolved": "0.65 eV"}}, "failed": {"barrier for electrons": "an error in a change of 1.63 eV, against a bar of 0.50 and 1.60 for predicting no change"}}, "known_limit": "Against 12 measured cases on GaN and SiC, ten of this method's conduction edges were within about 0.8 eV, as often high as low. MgO's was about 3 eV too low, and that of an oxide of Al and Ti 1.5 eV too high. So a change in the barrier for electrons between insulators was no better than predicting none.", "caveats": ["By our own rule, a cell is partly crystallised if its cations' strongest Bragg peak is over half a perfect crystal's. Glassy ones have 0.15 to 0.4 of it, and some lie between.", "The hybrid's gaps of these glasses can miss those of real films by about 2 eV either way. Silica's is 9.9 eV against a measured 8.9 (Afanas'ev and Stesmans, 2000), and MgO's barriers on GaN are 2.3 eV for holes and 0.1 for electrons, against a measured 1.2 and 2.8 (Supardan and colleagues, 2019)."], "quench_ps": 14.4, "partly_crystallised": false, "density_g_cm3": 3.584, "optical_permittivity_zz": 2.805, "gap_ev": {"r2scan": 4.941, "hse06": 6.131, "dielectric_dependent_pbe0": 7.902, "dielectric_dependent_pbe0_with_vibrations": 7.656}, "cations": {"B": {"anions_around": 3.062, "median_bond_angstrom": 1.379}, "La": {"anions_around": 7.571, "median_bond_angstrom": 2.514}}, "largest_force_left_ev_angstrom": 0.036, "structure_from_learned_potential": {"lattice_angstrom": [[11.57, 0.0, 0.0], [0.0, 11.57, 0.0], [0.0, 0.0, 11.57]], "sites_fractional": [["B", 0.9485, 0.1839, 0.7523], ["O", 0.5507, 0.7779, 0.8604], ["O", 0.9982, 0.4044, 0.3529], ["O", 0.2081, 0.6008, 0.1116], ["O", 0.9989, 0.1875, 0.6473], ["O", 0.3526, 0.5222, 0.9883], ["B", 0.9188, 0.4576, 0.7226], ["B", 0.681, 0.5017, 0.3113], ["O", 0.2222, 0.7032, 0.4105], ["La", 0.1096, 0.3239, 0.5282], ["O", 0.8729, 0.472, 0.6171], ["O", 0.7043, 0.226, 0.9483], ["La", 0.423, 0.9319, 0.9767], ["La", 0.9197, 0.5798, 0.447], ["La", 0.4382, 0.3534, 0.4167], ["O", 0.4145, 0.7202, 0.48], ["O", 0.7385, 0.9074, 0.4472], ["La", 0.6795, 0.0388, 0.2851], ["O", 0.1451, 0.3923, 0.2007], ["O", 0.6251, 0.9867, 0.0698], ["B", 0.2446, 0.5734, 0.9982], ["B", 0.0627, 0.4483, 0.2668], ["O", 0.3495, 0.8209, 0.3091], ["O", 0.8514, 0.4735, 0.8205], ["B", 0.3442, 0.7547, 0.7118], ["B", 0.8734, 0.5372, 0.9216], ["O", 0.8921, 0.6567, 0.909], ["O", 0.4042, 0.9792, 0.1976], ["O", 0.4378, 0.5655, 0.3491], ["O", 0.4786, 0.5299, 0.5435], ["O", 0.604, 0.4007, 0.9959], ["O", 0.0793, 0.7378, 0.5513], ["O", 0.0354, 0.7161, 0.1052], ["O", 0.2425, 0.3514, 0.3747], ["B", 0.5491, 0.7069, 0.9578], ["B", 0.481, 0.1694, 0.8367], ["O", 0.8856, 0.0383, 0.2639], ["O", 0.9977, 0.9648, 0.4347], ["O", 0.0919, 0.8874, 0.6948], ["B", 0.0978, 0.63, 0.1485], ["B", 0.6383, 0.2851, 0.2679], ["O", 0.4986, 0.2358, 0.9359], ["La", 0.8291, 0.7008, 0.1448], ["O", 0.9003, 0.8392, 0.8163], ["O", 0.8755, 0.08, 0.0155], ["O", 0.496, 0.7432, 0.054], ["B", 0.3164, 0.0561, 0.2215], ["B", 0.7166, 0.7716, 0.6655], ["O", 0.1689, 0.1448, 0.48], ["O", 0.7672, 0.6945, 0.7514], ["B", 0.4472, 0.6047, 0.4592], ["B", 0.9447, 0.0017, 0.3475], ["B", 0.5919, 0.2041, 0.5626], ["La", 0.5556, 0.9485, 0.5722], ["O", 0.6077, 0.3189, 0.5701], ["B", 0.6826, 0.8849, 0.0935], ["O", 0.326, 0.3203, 0.6042], ["O", 0.42, 0.847, 0.708], ["B", 0.4262, 0.9106, 0.2996], ["B", 0.2504, 0.3749, 0.2584], ["B", 0.6052, 0.2828, 0.9597], ["O", 0.0332, 0.4233, 0.7337], ["B", 0.1353, 0.1302, 0.1673], ["O", 0.0415, 0.9539, 0.0201], ["O", 0.3567, 0.3827, 0.2112], ["O", 0.5088, 0.9401, 0.3726], ["O", 0.6966, 0.8492, 0.2041], ["O", 0.301, 0.0859, 0.3339], ["O", 0.2344, 0.7387, 0.6772], ["O", 0.1807, 0.3326, 0.8397], ["O", 0.6002, 0.5968, 0.9607], ["O", 0.412, 0.6632, 0.7493], ["O", 0.6635, 0.1167, 0.5387], ["O", 0.043, 0.566, 0.2391], ["O", 0.4046, 0.2273, 0.7637], ["O", 0.8655, 0.1025, 0.7712], ["B", 0.1515, 0.6555, 0.4938], ["O", 0.5258, 0.0642, 0.8193], ["La", 0.8666, 0.2773, 0.0601], ["La", 0.9185, 0.9704, 0.6248], ["La", 0.7349, 0.0032, 0.886], ["O", 0.5503, 0.4649, 0.8054], ["O", 0.8728, 0.4909, 0.0265], ["La", 0.093, 0.7968, 0.9139], ["La", 0.6596, 0.509, 0.6303], ["O", 0.7414, 0.8278, 0.007], ["O", 0.7752, 0.7345, 0.5523], ["O", 0.1823, 0.5924, 0.9019], ["O", 0.9844, 0.2569, 0.8445], ["O", 0.5597, 0.2106, 0.3128], ["O", 0.1268, 0.5447, 0.5062], ["O", 0.7267, 0.5096, 0.4184], ["O", 0.735, 0.2508, 0.2127], ["B", 0.5093, 0.7491, 0.7468], ["B", 0.1347, 0.7973, 0.6404], ["O", 0.0489, 0.1498, 0.0891], ["O", 0.7207, 0.8941, 0.6858], ["La", 0.4747, 0.5434, 0.1522], ["O", 0.8444, 0.7463, 0.3603], ["B", 0.782, 0.7989, 0.4464], ["O", 0.5929, 0.7323, 0.6574], ["B", 0.395, 0.2363, 0.6458], ["B", 0.0714, 0.3367, 0.8123], ["B", 0.3295, 0.7481, 0.3999], ["B", 0.1926, 0.1266, 0.3712], ["O", 0.6859, 0.5781, 0.2237], ["O", 0.4685, 0.1687, 0.5753], ["O", 0.2444, 0.0905, 0.1337], ["O", 0.1122, 0.1445, 0.2818], ["B", 0.9875, 0.0516, 0.0381], ["La", 0.3268, 0.4618, 0.7947], ["O", 0.2757, 0.8502, 0.9235], ["B", 0.585, 0.4871, 0.9134], ["B", 0.8507, 0.7349, 0.8236], ["O", 0.6096, 0.4033, 0.2846]]}, "structure_after_r2scan": {"lattice_angstrom": [[11.746, -0.023, 0.557], [-0.023, 11.119, -0.15], [0.557, -0.15, 12.069]], "sites_fractional": [["B", 0.9657, 0.1895, 0.7613], ["O", 0.5396, 0.7887, 0.8682], ["O", 0.0351, 0.3922, 0.3721], ["O", 0.2138, 0.6071, 0.1268], ["O", 0.0517, 0.1905, 0.6783], ["O", 0.3665, 0.5211, 0.0081], ["B", 0.9142, 0.4572, 0.7078], ["B", 0.705, 0.5185, 0.2813], ["O", 0.2591, 0.6724, 0.429], ["La", 0.1254, 0.3315, 0.5385], ["O", 0.8831, 0.4551, 0.6033], ["O", 0.696, 0.2219, 0.9314], ["La", 0.3992, 0.9445, 0.0047], ["La", 0.9286, 0.5672, 0.4353], ["La", 0.4618, 0.3748, 0.4201], ["O", 0.4346, 0.744, 0.4876], ["O", 0.6843, 0.863, 0.4418], ["La", 0.6917, 0.0424, 0.3159], ["O", 0.1855, 0.3832, 0.2203], ["O", 0.5918, 0.9975, 0.0236], ["B", 0.261, 0.5759, 0.0198], ["B", 0.0914, 0.4336, 0.2789], ["O", 0.349, 0.8341, 0.3352], ["O", 0.8333, 0.4804, 0.7959], ["B", 0.3455, 0.7436, 0.7372], ["B", 0.8632, 0.5389, 0.8957], ["O", 0.8948, 0.6601, 0.8848], ["O", 0.3765, 0.9972, 0.2225], ["O", 0.4742, 0.5896, 0.3525], ["O", 0.5173, 0.5521, 0.5331], ["O", 0.5979, 0.4028, 0.9878], ["O", 0.135, 0.7788, 0.5616], ["O", 0.0274, 0.6849, 0.1025], ["O", 0.2681, 0.3342, 0.3869], ["B", 0.5438, 0.7191, 0.9613], ["B", 0.486, 0.1737, 0.8111], ["O", 0.8758, 0.9325, 0.2658], ["O", 0.9594, 0.9135, 0.4418], ["O", 0.1428, 0.916, 0.7133], ["B", 0.0966, 0.6148, 0.1523], ["B", 0.6604, 0.2929, 0.2616], ["O", 0.4954, 0.2426, 0.9092], ["La", 0.8326, 0.765, 0.1365], ["O", 0.9217, 0.8424, 0.789], ["O", 0.8633, 0.0711, 0.9936], ["O", 0.4872, 0.7548, 0.0582], ["B", 0.266, 0.038, 0.2389], ["B", 0.7158, 0.7749, 0.6676], ["O", 0.0718, 0.1407, 0.4673], ["O", 0.7709, 0.7053, 0.7473], ["B", 0.4822, 0.6287, 0.4589], ["B", 0.9032, 0.878, 0.3571], ["B", 0.5932, 0.2048, 0.5496], ["La", 0.5452, 0.9434, 0.5809], ["O", 0.6134, 0.323, 0.5645], ["B", 0.6564, 0.9129, 0.0684], ["O", 0.3325, 0.3313, 0.6065], ["O", 0.4162, 0.8419, 0.7256], ["B", 0.4137, 0.9384, 0.3189], ["B", 0.2818, 0.3671, 0.2773], ["B", 0.5992, 0.283, 0.9424], ["O", 0.0269, 0.4361, 0.7292], ["B", 0.0953, 0.1016, 0.1653], ["O", 0.9836, 0.9095, 0.0375], ["O", 0.3889, 0.3897, 0.2317], ["O", 0.4912, 0.9809, 0.3809], ["O", 0.6628, 0.9002, 0.1796], ["O", 0.216, 0.0527, 0.3435], ["O", 0.237, 0.7257, 0.7116], ["O", 0.1662, 0.3553, 0.837], ["O", 0.6001, 0.6076, 0.9596], ["O", 0.4143, 0.6534, 0.7692], ["O", 0.6619, 0.1123, 0.5171], ["O", 0.0488, 0.5429, 0.2414], ["O", 0.4022, 0.2292, 0.7533], ["O", 0.879, 0.111, 0.7562], ["B", 0.1673, 0.6681, 0.5073], ["O", 0.5407, 0.0731, 0.7802], ["La", 0.8518, 0.2779, 0.0351], ["La", 0.9907, 0.9875, 0.6152], ["La", 0.7304, 0.0016, 0.8558], ["O", 0.5641, 0.4702, 0.8075], ["O", 0.8644, 0.4824, 0.9897], ["La", 0.0961, 0.7799, 0.9154], ["La", 0.6701, 0.5108, 0.6368], ["O", 0.7282, 0.8418, 0.996], ["O", 0.7672, 0.7143, 0.5517], ["O", 0.205, 0.5897, 0.9278], ["O", 0.9744, 0.2744, 0.8493], ["O", 0.5819, 0.2292, 0.3252], ["O", 0.1056, 0.5686, 0.524], ["O", 0.7564, 0.5111, 0.3762], ["O", 0.7543, 0.2389, 0.2099], ["B", 0.5066, 0.7503, 0.7622], ["B", 0.173, 0.8138, 0.6622], ["O", 0.0284, 0.117, 0.0799], ["O", 0.721, 0.8999, 0.6706], ["La", 0.4956, 0.5559, 0.1554], ["O", 0.8501, 0.7554, 0.3688], ["B", 0.7601, 0.7781, 0.4555], ["O", 0.594, 0.7305, 0.6745], ["B", 0.3984, 0.2438, 0.6403], ["B", 0.0618, 0.356, 0.8095], ["B", 0.3484, 0.7522, 0.4155], ["B", 0.1088, 0.1077, 0.364], ["O", 0.7014, 0.6096, 0.21], ["O", 0.4711, 0.1726, 0.5672], ["O", 0.2093, 0.0621, 0.1461], ["O", 0.0517, 0.1296, 0.2709], ["B", 0.9565, 0.0257, 0.0349], ["La", 0.3385, 0.4491, 0.8257], ["O", 0.2631, 0.8546, 0.9406], ["B", 0.5879, 0.4941, 0.912], ["B", 0.8622, 0.7409, 0.8034], ["O", 0.6369, 0.4162, 0.2507]]}, "run_times": ["r²SCAN and HSE06 on the channel's crystal in our DFT code (8 atoms): 8 s on 16 vCPUs (Intel Xeon).", "melt, quench and vibrations of the glass with PET-MAD, 6 runs (115 atoms): 2,564 to 2,788 s each on 4 vCPUs (AMD EPYC).", "r²SCAN relaxation of the glass in our DFT code, 6 runs (115 atoms): 233 to 749 s each on 16 vCPUs (AMD EPYC).", "levels of the glass in our DFT code, once with HSE06 and twice with dielectric-dependent PBE0, 6 runs (115 atoms): 263 to 948 s each on 16 vCPUs (AMD EPYC, Intel Xeon).", "melt and quench of the insulator on the channel with PET-MAD, 10 runs (290 atoms): 742 to 2,698 s each on 16 vCPUs (AMD EPYC, Intel Xeon).", "r²SCAN relaxation of the stack in our DFT code, 10 runs (386 atoms): 237 to 485 s each on 16 vCPUs (AMD EPYC, Intel Xeon)."]}